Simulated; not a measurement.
{"formula": "Cs6US6", "space_group": "R-3", "property": "band gap", "method": {"name": "HSE06, without phonons or spin–orbit coupling, but for the values that name the coupling", "program": "dft", "known_error": "In our three tests on gaps that end in an empty f level, HSE06 without spin–orbit coupling lay 0 to 1.1 eV above the measured optical gap."}, "notes": ["The change that spin–orbit coupling makes to the gap is from HSE06 made self-consistent with it.", "Coordinates of k are in the reciprocal axes of the conventional cell."], "caution": "The crystal's structure or ground state is in some doubt; see the notes after the results.", "structure": {"cell": {"a": 13.526, "c": 8.401}, "sites": [["Cs", "18f", 0.0562, 0.2684, 0.6203], ["U", "3a", 0, 0, 0], ["S", "18f", 0.0296, 0.1709, 0.1749]], "relaxed_in": "r²SCAN+rVV10", "starting_structure": "a guess, made by putting other elements into another crystal's structure, and relaxing or resizing it with learned potentials"}, "values": {"band_gap_eV": 2.39, "gap_type": "indirect, but nearly direct", "valence_top_at": "zone-boundary point k = (0.5, 0, 0.5)", "conduction_bottom_at": "zone-boundary point k = (0, 1, 0.5)", "least_direct_gap_eV": 2.4, "least_direct_gap_at": "zone-boundary point k = (0.5, 0, 0.5)", "band_gap_with_spin_orbit_eV": 2.12, "gap_type_with_spin_orbit": "direct, or nearly so", "least_direct_gap_with_spin_orbit_eV": 2.12}, "ground_state": {"method": "r²SCAN+rVV10", "program": "dft", "energy_above_hull_meV_per_atom": 0, "band_gap_eV": 1.24, "band_gap_with_spin_orbit_eV": 1.07, "magnetic_order": "none"}, "notes_on_the_results": {"notes": ["The remaining notes are on the crystal's structure and ground state.", "The crystal's relaxation moved far from the starting structure."]}, "run_times": {"this_property": ["HSE06 single point with band energies, 2 runs (13 atoms): 52 s (2×2×2 k-mesh, bands at 2 k-points) and 2.3 min (32 k-points, bands at 1 k-point) on 16 vCPUs (Intel Xeon).", "HSE06+SOC single point with band energies (13 atoms, 2×2×2 k-mesh, bands at 2 k-points): 6.2 min on 16 vCPUs (Intel Xeon).", "Together these used 2.5 vCPU-hours."]}}